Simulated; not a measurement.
{"formula": "Pb2InNpBr8", "space_group": "P2/m", "property": "relaxed structure and formation energy", "method": {"name": "r²SCAN+rVV10", "program": "dft", "known_error": "On compounds of Pa to Cm in our tests, with or without rVV10, it missed over 50 measured formation enthalpies by 0.07 to 0.08 eV per atom and 147 volumes by 2.2% on average."}, "notes": ["A learned potential took the relaxation's first steps, and DFT finished it. No distortion of lower symmetry was looked for, except any that an order of spins or orbitals brings, so the crystal may be unstable against one.", "In our tests the cohesive energies of Th to Cm missed by up to 1 eV per atom.", "Without spin–orbit coupling, which lowers free atoms of Tl, Pb, Bi and Po, the cohesive energy is too high.", "A label such as Br1 counts that element's sites, in the structure's order.", "A partly filled 5f shell has several states in r²SCAN, and a calculation can end in one that is up to 0.1 eV per atom above the lowest, with another gap and another ranking of the magnetic orders.", "The moments on neptunium are the spins alone, without the orbital moment, which opposes the spin and is usually as large or larger. The real moments on neptunium, and their order, may be quite different, or they may vanish.", "Neptunium has no stable isotope, so this crystal is radioactive.", "r²SCAN+rVV10 can choose the wrong magnetic order, or give one to a crystal that really has none."], "caution": "Some of these results are doubtful; see the notes after them.", "values": {"formation_energy_eV_per_atom": -1.226, "cohesive_energy_eV_per_atom": 3.36, "band_gap_eV": 1.83, "gap_is_direct": false, "least_direct_gap_eV": 1.87, "density_g_per_cm3": 5.3, "volume_Å3_per_atom": 36.72, "magnetic_order": "ferromagnetic", "kind_of_order_is_decided_in_this_method": false, "net_moment_μB_per_formula_unit": 4.0, "dimensions_of_bonding": 3, "is_polar": false, "nearest_neighbours_Å": {"Np–Br": 2.88, "Pb–Br": 2.94, "In–Br": 3.18}, "neighbours": {"Pb": "6 Br (2 at 2.94, 2 at 3.02 and 2 at 3.15 Å) [PbBr₆ octahedron, angles 81 to 97°]", "In": "6 Br (2 at 3.18 and 4 at 3.21 Å) [InBr₆ octahedron, angles 78 to 102°]", "Np": "6 Br (4 at 2.88 and 2 at 2.92 Å) [NpBr₆ octahedron, angles 86 to 94°]", "Br1": "2 Pb at 2.94 Å and 1 In at 3.18 Å", "Br2": "1 Np at 2.92 Å and 2 Pb at 3.15 Å", "Br3": "1 Np at 2.88 Å, 1 Pb at 3.02 Å and 1 In at 3.21 Å"}}, "structure": {"cell": {"a": 6.889, "b": 9.096, "c": 7.032, "beta": 90.67}, "sites": [["Pb", "2i", 0, 0.2458, 0], ["In", "1g", 0.5, 0, 0.5], ["Np", "1h", 0.5, 0.5, 0.5], ["Br", "2m", 0.2445, 0, 0.873], ["Br", "2n", 0.2651, 0.5, 0.8427], ["Br", "4o", 0.2426, 0.2738, 0.3595]], "relaxed_in": "r²SCAN+rVV10", "before_relaxation": {"source": "a calculated one from the Alexandria database", "space_group": "P2/m", "cell": {"a": 6.988, "b": 9.257, "c": 7.242, "beta": 90.72}, "sites": [["Pb", "2i", 0, 0.2464, 0], ["In", "1g", 0.5, 0, 0.5], ["Np", "1h", 0.5, 0.5, 0.5], ["Br", "2m", 0.23, 0, 0.8601], ["Br", "2n", 0.2527, 0.5, 0.8231], ["Br", "4o", 0.259, 0.2768, 0.3443]]}}, "notes_on_the_results": {"notes": ["Without spin–orbit coupling, the formation energy of a compound of Pb or Bi is probably too low.", "The lowest orders that were compared lie within 1 meV per magnetic atom of each other, so in this method the crystal would order only below about 10 K, if at all, unless other pairs of spins couple more strongly.", "Through its 6 Br, Pb shares edges with 2 Pb, and corners with 4 In and 4 Np. Through its 6 Br, In shares edges with 2 Np, and corners with 8 Pb. Through its 6 Br, Np shares edges with 2 In, and corners with 8 Pb.", "The formation energy is relative to fcc Pb, fcc In, α-Np and solid Br₂.", "No energy above the hull was calculated in this method.", "The magnetic order is undecided, since the lowest states are too close to rank with confidence.", "The band gap is indirect, from the zone-boundary point k = (0.5, 0.5, 0) to a point near k = (0.17, 0, −0.13). Both edges of the gap belong to the majority spin. The least direct gap within one spin lies at a point near k = (0.15, 0, −0.07). r²SCAN puts the filled 5f levels of neptunium too high and the empty ones too low, so the real gap may be much wider than r²SCAN's, as it was by 1.5 to 2 eV in our tests of three dioxides. Here k is in the reciprocal axes of the conventional cell.", "The f electrons can settle in several states here, and a plain start needn't reach the lowest. So after a first relaxation and search of the magnetic orders, the DFT code searched for it, on coarse settings and with no symmetry imposed. The r²SCAN+rVV10 structure and order were then found again, starting from that search's orbitals. A lower state may still exist, as in a larger cell. Each search of the orbitals was also tried with a negligible U, of 10⁻⁶ eV, which can change where it ends. The crystal isn't compared with competing phases, since their orbitals weren't searched in that way. The ground state wasn't run with spin–orbit coupling."]}, "run_times": {"relaxation_and_ground_state": ["The learned potential PET-OMat, first guess at the structure, which DFT may not use (12 atoms): 6 s on 4 vCPUs (AMD EPYC).", "r²SCAN+rVV10 single point, 18 runs (spin-polarised): from 36 s (12 atoms, 24 k-points, light settings) to 17 min (24 atoms, 24 k-points) on 4 vCPUs (Intel Xeon), summing to 71 min.", "r²SCAN+rVV10 single point, 9 runs (spin-polarised, light settings): from 29 s to 3.9 min (both of those: 24 atoms, 12 k-points) on 16 vCPUs, summing to 11 min.", "r²SCAN+rVV10 relaxation, 8 runs (spin-polarised): from 2.5 min (12 atoms, 96 k-points, 2 steps) to 23 min (48 atoms, 28 k-points, 8 steps) on 16 vCPUs (Intel Xeon), summing to 74 min.", "r²SCAN+rVV10 relaxation (12 atoms, 24 k-points, spin-polarised, 12 steps): 11 min on 4 vCPUs (Intel Xeon).", "r²SCAN+rVV10 search for the lowest filling of the orbitals, 6 runs (spin-polarised, light settings): from 56 s (12 atoms, 8 k-points) to 5.6 min (24 atoms, 4 k-points) on 4 vCPUs (Intel Xeon), summing to 20 min.", "r²SCAN+rVV10 single point with band energies, 4 runs (12 atoms, 96 k-points, spin-polarised): from 6.9 min (bands at 68 k-points) to 12 min (bands at 36 k-points) on 4 vCPUs (Intel Xeon), summing to 37 min.", "Together these used 32 vCPU-hours."]}}